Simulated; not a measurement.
{"formula": "Sc5Ni2Pd", "space_group": "I4/mcm", "property": "plasma frequency and Fermi velocity", "method": {"name": "r²SCAN", "program": "The DFT code and BoltzTraP2 26.3.1", "known_error": "In our tests on 28 metals, its plasma frequencies missed the measured ones by 13% in the median and were mostly too high, most of all in the magnets Fe and FeSn, at 1.7 and 2.6 times the measured."}, "notes": ["BoltzTraP2 interpolated the bands from 180 irreducible k-points. The sums over the Fermi surface are at 300 K, without spin–orbit coupling. The plasma frequency is Drude's, unscreened. All electrons are taken to have one mean free path λ, which isn't calculated. Correlations that make electrons heavier are left out."], "values": {"plasma_frequency_eV": 1.84, "rms_fermi_velocity_1e5_m_per_s": 1.7, "resistivity_times_mean_free_path_1e-16_ohm_m2": 28.0, "lowest_plasma_frequency_eV": 1.83, "highest_plasma_frequency_eV": 1.85, "resistivity_times_mean_free_path_along_best_axis_1e-16_ohm_m2": 26.7, "resistivity_times_mean_free_path_along_worst_axis_1e-16_ohm_m2": 31.0}, "structure": {"cell": {"a": 6.964, "c": 12.36}, "sites": [["Sc", "4c", 0, 0, 0], ["Sc", "16l", 0.1628, 0.6628, 0.1415], ["Ni", "8h", 0.3718, 0.8718, 0], ["Pd", "4a", 0, 0, 0.25]], "relaxed_in": "r²SCAN", "starting_structure": "a calculated one from the Alexandria database"}, "ground_state": {"method": "r²SCAN", "program": "dft", "energy_above_hull_meV_per_atom": 24, "magnetic_order": "none"}, "notes_on_the_results": {"notes": ["The plasma frequency is 1.83 eV in the ab plane and 1.85 along c, with a root mean square of 1.84. On their own k-mesh, these sums have 0.83 states per eV and atom at the Fermi level.", "The resistivity times λ is 26.7 × 10⁻¹⁶ Ω m² in the ab plane and 31.0 along c, with a harmonic mean of 28.0."]}, "run_times": {"this_property": ["r²SCAN single point with band energies, 5 runs (16 atoms, 144 k-points): from 11 s (bands at 30 k-points) to 45 s (bands at 320 k-points) on 16 vCPUs (AMD EPYC), summing to 2.1 min.", "BoltzTraP2, band interpolation and Boltzmann transport, 3 runs (16 atoms, 12 bands): from 5 s (30 irreducible k-points) to 7 s (180 irreducible k-points) on 4 vCPUs (Intel Xeon), summing to 18 s.", "Together these used 35 vCPU-minutes."]}}